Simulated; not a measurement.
{"formula": "Ca2Sb2O2Se3", "space_group": "C2/m", "property": "surface energy and band edges", "of": {"face": "(1 0 0)", "termination": "half a plane of Se, with Ca at 1.24 Å beneath it as cut"}, "method": {"name": "r²SCAN on a slab, with HSE06 for the band edges that are marked so", "program": "dft", "known_error": "In our tests on ten faces, ionisation energies were on average 0.4 eV off in HSE06 and 0.8 in r²SCAN, and up to 1.1 and 1.7 too low (MgO), and seven faces' affinities 0.3 and 0.4 eV off on average, and up to 0.9 and 1.2; the surface energy is untested."}, "notes": ["The cut leaves half of one plane on each side, and a face that ends in a whole plane can have very different values.", "The cut breaks 13.9 Ca–Se (3.16 to 3.35 Å) and 5.5 Sb–Se (2.91 Å) bonds per nm², for the two new faces together.", "The slab is bare and stoichiometric. A learned potential (PET-OMat) chose its cut and starting positions, from which r²SCAN relaxed it, with its middle held. A reconstruction may have been missed.", "The values leave out spin–orbit coupling."], "caution": "The crystal's structure or ground state is in some doubt; see the notes after the results.", "structure": {"cell": {"a": 12.988, "b": 3.924, "c": 9.194, "beta": 122.1}, "sites": [["Ca", "4i", 0.1129, 0, 0.4014], ["Sb", "4i", 0.305, 0, 0.8567], ["O", "4i", 0.3133, 0, 0.648], ["Se", "2a", 0, 0, 0], ["Se", "4i", 0.3758, 0, 0.3034]], "relaxed_in": "r²SCAN", "starting_structure": "a calculated one, made by putting other elements into a structure from the Materials Project or the Crystallography Open Database and relaxing it with the learned potential PET-OMat", "slab": {"atoms": 72, "thickness_A": 22.0, "surface_cell": {"a": 7.85, "b": 9.19, "gamma": 90.0}}}, "values": {"surface_energy_J_per_m2": 0.31, "ionisation_energy_eV": 4.12, "electron_affinity_eV": 3.68, "ionisation_energy_hse06_eV": 4.23, "electron_affinity_hse06_eV": 3.6, "gap_at_face_eV": 0.44, "tensile_surface_stress_averaged_over_directions_N_per_m": 0.0, "outer_atoms_move_out_from_slab_middle_A": {"Se": 0.24}}, "ground_state": {"method": "r²SCAN", "program": "dft", "energy_above_hull_meV_per_atom": 4, "magnetic_order": "none"}, "notes_on_the_results": {"notes": ["The remaining notes are on the crystal's structure and ground state.", "In r²SCAN, a gap as narrow as this crystal's is often half the real one, or less."]}, "run_times": {"this_property": ["The learned potential PET-OMat, first guess at the structure, which DFT may not use (9 atoms): 8 s on 4 vCPUs (Intel Xeon).", "The learned potential PET-OMat, screening and relaxations of candidate slabs, 4 runs (at most 128 atoms): from 61 s (1 face) to 3.7 min (14 faces) on 16 vCPUs, summing to 7.3 min.", "r²SCAN relaxation in a fixed cell, 6 runs (cell with vacuum): from 25 s (27 atoms, 12 k-points, 7 steps) to 2.6 min (54 atoms, 12 k-points, 7 steps) on 16 vCPUs, summing to 7.1 min.", "r²SCAN single point, 10 runs: from 9 s (18 atoms, 112 k-points) to 2.3 min (54 atoms, 20 k-points, cell with vacuum) on 16 vCPUs, summing to 6.5 min.", "r²SCAN single point, 2 runs: 29 s (9 atoms, 200 k-points) and 30 s (27 atoms, 6 k-points, cell with vacuum) on 4 vCPUs (Intel Xeon).", "r²SCAN single point with band energies, 3 runs (cell with vacuum): from 50 s (45 atoms, 20 k-points, bands at 20 k-points) to 2.0 min (72 atoms, 16 k-points, bands at 17 k-points) on 16 vCPUs (AMD EPYC), summing to 3.8 min.", "r²SCAN single point with band energies, 2 runs (9 atoms, bands at 1 k-point): 11 s (81 k-points) and 14 s (108 k-points) on 4 vCPUs (Intel Xeon).", "HSE06 single point with band energies (9 atoms, 81 k-points, bands at 6 k-points): 29 s on 16 vCPUs (AMD EPYC).", "HSE06 single point, 3 runs (cell with vacuum): from 90 s (27 atoms, 6 k-points) to 7.7 min (54 atoms, 6 k-points) on 16 vCPUs, summing to 12 min.", "Together these used 9.9 vCPU-hours.", "These runs were for 3 cuts of its faces together."]}}